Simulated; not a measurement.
{"formula": "SrTiO3", "space_group": "I4/mcm", "property": "elastic stiffness", "method": {"name": "r²SCAN, from the stresses under strains of about 1% with the atoms relaxed, at 0 K", "program": "dft", "known_error": "In our tests of r²SCAN on semiconductors and insulators without moments, the bulk modulus was typically 6% from the measured one (167 crystals), and the shear modulus 4%, mostly too high (57)."}, "notes": ["The constants are the independent ones, in Voigt's notation, with x along a and y in the plane of a and b.", "The first three moduli are a polycrystal's, as Hill's means of Reuss's and Voigt's bounds, and they give the sound speeds and the Debye temperature. The hydrostatic bulk modulus is a single crystal's, in the limit of zero pressure. The minimum conductivity is Cahill's estimate of what vibrations alone would carry in the same solid fully disordered, at high temperature, and isn't the crystal's.", "An elastically stable crystal can still have unstable vibrations.", "The remaining notes are on the crystal's structure and ground state.", "The gap in r²SCAN is typically 20 to 30% too narrow, by our tests."], "structure": {"cell": {"a": 5.518, "c": 7.827}, "sites": [["Sr", "4b", 0, 0.5, 0.25], ["Ti", "4c", 0, 0, 0], ["O", "4a", 0, 0, 0.25], ["O", "8h", 0.2333, 0.7333, 0]], "relaxed_in": "r²SCAN", "starting_structure": "a calculated one from the Open Quantum Materials Database"}, "values": {"bulk_modulus_GPa": 187, "shear_modulus_GPa": 113, "young_modulus_GPa": 282, "poisson_ratio": 0.25, "elastically_stable": true, "elastic_constants_GPa": {"C11": 338, "C12": 95.0, "C13": 118, "C33": 344, "C44": 110, "C66": 117}, "density_g_per_cm3": 5.11, "hydrostatic_bulk_modulus_GPa": 187, "bulk_modulus_bounds_GPa": [187, 187], "shear_modulus_bounds_GPa": [113, 113], "universal_anisotropy_index": 0.01, "bulk_over_shear_modulus": 1.65, "young_moduli_along_x_y_z_GPa": [288, 288, 280], "linear_compressibilities_along_x_y_z_per_TPa": [1.86, 1.86, 1.63], "longitudinal_sound_speed_km_per_s": 8.12, "transverse_sound_speed_km_per_s": 4.7, "mean_sound_speed_km_per_s": 5.22, "debye_temperature_K": 680, "minimum_lattice_thermal_conductivity_W_per_m_K": 1.9}, "measured": ["The measured bulk modulus is 177 GPa, by resonant ultrasound spectroscopy, on a single crystal, for the crystal whose published structure has space group Pm-3m (Theuss et al., arXiv:2303.03473, 2023).", "The measured isotropic shear modulus is 112.8 GPa, at room temperature, by pulse-echo ultrasonics, on a polycrystal, for the crystal whose published structure has space group Pm-3m (Carpenter et al., American Mineralogist, 2007).", "The measured isotropic Young's modulus is 285 GPa, at room temperature, for the crystal whose published structure has space group Pm-3m (quoted by Cordero et al., arXiv:2212.11564, 2022).", "Crystals usually soften as they warm, so a modulus that is measured at room temperature tends to lie below the true one at 0 K.", "Measured: Debye temperature 515 K (single crystal, calorimetric, relaxation calorimetry).", "Measured: Debye temperature 495 K (single crystal, calorimetric, relaxation calorimetry).", "Measured on SrTiO3 (Pm-3m): Poisson's ratio 0.23.", "Measured on SrTiO3 (perovskite, Pm-3m): Poisson's ratio 0.226 (298 K, Hill average of single-crystal elastic constants, ultrasonic pulse).", "Measured on SrTiO3 (Pm-3m): Young's modulus 267 GPa.", "Measured on SrTiO3 (Pm-3m): Young's modulus 285 GPa.", "Measured on SrTiO3 (Pm-3m): bulk modulus 168.6 GPa (pulse-echo ultrasonics at ambient conditions).", "Measured on SrTiO3 (cubic perovskite, Pm-3m): bulk modulus 177 GPa (298 K).", "Measured on SrTiO3 (Pm-3m): bulk modulus 172 GPa.", "Measured on SrTiO3 (isometric, Pm-3m): density 5.13 g/cm³ (single crystal).", "Measured on SrTiO3 (cubic, Pm-3m): density 5.1 g/cm³ (298 K).", "Measured on SrTiO3 (tausonite, cubic perovskite, Pm-3m): density 5.12 g/cm³.", "Measured on SrTiO3 (perovskite structure, Pm-3m): longitudinal speed of sound 8.03 km/s (polycrystal).", "Measured on SrTiO3 (perovskite, cubic, Pm-3m): longitudinal speed of sound 8.029 km/s (298 K, Hill average of single-crystal constants, ultrasonic pulse).", "Measured on SrTiO3 (perovskite, Pm-3m): longitudinal speed of sound 8.029 km/s (298 K, Hill average of single-crystal elastic constants, ultrasonic pulse).", "Measured on SrTiO3 (Pm-3m): shear modulus 116.8 GPa.", "Measured on SrTiO3 (perovskite, cubic, Pm-3m): shear modulus 116.78 GPa (298 K, Hill average of single-crystal constants, ultrasonic pulse).", "Measured on SrTiO3 (perovskite, Pm-3m): shear modulus 117 GPa (isotropic aggregate value).", "Measured on SrTiO3 (perovskite structure, Pm-3m): transverse speed of sound 4.78 km/s (polycrystal).", "Measured on SrTiO3 (perovskite, Pm-3m): transverse speed of sound 4.77 km/s (isotropic aggregate)."], "ground_state": {"method": "r²SCAN", "program": "dft", "energy_above_hull_meV_per_atom": 0, "magnetic_order": "none"}, "notes_on_the_results": {"notes": ["The remaining notes are on the crystal's structure and ground state.", "The crystal's relaxation began in space group Cmcm with 20 atoms in the primitive cell, and ended within 0.03 Å of the higher symmetry of space group I4/mcm."]}, "run_times": {"this_property": ["r²SCAN relaxation in a fixed cell for the elastic constants, 2 runs (10 atoms, 144 k-points, 6 steps): 10 s each on 16 vCPUs (AMD EPYC).", "r²SCAN relaxation in a fixed cell for the elastic constants, 3 runs (10 atoms, 144 k-points): from 6 s (1 step) to 9 s (4 steps) on 4 vCPUs (AMD EPYC), summing to 23 s.", "Together these used 6.9 vCPU-minutes."]}}